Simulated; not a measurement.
{"film": "amorphous In–Ga–Zn oxide (In:Ga:Zn = 1:1:4)", "defect": "an oxygen vacancy", "method": "Plane-wave PAW DFT in VASP 6.6.1, with the potentials In_d, Ga_d_GW, Zn, O and H, at 450 eV, in a periodic amorphous cell of about 72 metal atoms, made self-consistent at the one k-point (¼, ¼, ¼). Each run begins with a rough one in PBEsol, which in a charged cell gives a BRMIX warning, as it starts from neutral atoms. Every run is a single point at a structure that r²SCAN relaxed in our DFT code, in a cell that a learned potential had quenched. A defect's structure is a minimum from a search about one site. It needn't be the lowest there, nor its charge the stable one. The cell has one defect for about 100 O, and a uniform background cancels any charge. Its O are matched to the perfect film's by the least movement, which also names any vacant site, and a distance from the defect is from the nearest of that site and its H. r²SCAN and LAK are meta-GGAs, and HSE06 is a screened hybrid. A shift is a core electron's binding energy, as XPS sees it, less its element's mean in the perfect cell. An initial-state shift has no hole, and is that of the depth of r²SCAN's 1s level, for the metals too. A shift with the hole comes from the cost in total energy of taking an electron from one atom's O 1s, In 3d, Ga 2p or Zn 2p shell and out of the cell, while the valence electrons relax, without spin, and the atoms and the other core electrons are held. That cost less the 1s level's depth is set against its mean over eight O, or two atoms of that metal, drawn at random from the perfect cell, and the difference is added to the initial-state shift. A defect's cell is aligned with the perfect one on the levels of the half of the atoms that lie furthest from the defect. The atoms described are any hydroxyl's O, the nearest metal to any H on metal and, where electrons are trapped, the nearby metal or pair of metals whose spheres gain most s electrons in r²SCAN. Beside an H, those must also match the metals that hold the electrons in our DFT code. If that leaves no O or no metal, the most changed one is added, which is that within 4 Å whose 1s level the defect moves most, up or down. In, Ga and Zn count as bonded to O within 2.65, 2.35 and 2.5 Å, and to H within 2.45, 2.2 and 2.25, and H to O within 1.3.", "film's_making": "The film is modelled by 6 cubic, periodic and stoichiometric cells of 156 atoms, with no surface and no hydrogen of their own. A learned potential cooled each from a melt, at 10 K/ps from 1,900 to 700 K, at no pressure. 2 more of this film's cells were dropped for beginning to crystallise. r²SCAN relaxed the cells to zero pressure, though a cube keeps a shear stress of about 1 GPa, and aged them: it put a vacancy (neutral, and +2) or a proton at each O, or a hydride beside each metal atom, relaxed, undid that and relaxed again, and kept any form that was over 0.04 eV lower with no O–O or metal–metal bond. A wider search can still find lower ones. A sputtered or ALD film isn't made so, and its structure may differ.", "known_errors": "An initial-state shift can have the wrong sign beside a defect: in our first 450 or so defects, r²SCAN's hole added 0.4 to 1.0 eV at a hydroxyl, and took 0.3 to 1.0 eV from a metal with trapped electrons, 0.2 ± 0.1 from a hydride's metal and 0.1 ± 0.2 from an O beside a vacancy. Beside a charged defect that was alone, with no free carriers, the shifts would be roughly 0.2 eV higher for each positive charge and lower for each negative one, which can be 100% of them, and that isn't added. The few drawn atoms leave the zero of the shifts with a hole unsure by about 0.04 eV, or 8% of a shift of 0.5 eV. In five defects' cells, a cutoff of 600 eV or four k-points moved r²SCAN's shifts by at most 0.01 eV, or 2% of their mean size. Between gases, such shifts were within about 5% of those of PySCF with all electrons, though each metal had only two or three gases. No larger cell was tried, and no second code has repeated a film.", "lab_check": "Against hydroxyls' measured O 1s shifts in eight crystalline hydroxides and oxyhydroxides, r²SCAN's were 14% (0.16 eV) off on average, mostly too small, which passes our bar of 25%. LAK's and HSE06's were 12% off. In amorphous InGaZnO₄, ZnGa₂O₄ and ZnAl₂O₄, seven separations of O 1s from a metal's line, less the same in that metal's own oxide, were 92% (0.23 eV) off in r²SCAN, which misses that bar, though the sources themselves scatter by 0.1 to 0.3 eV. The shifts of metal–metal bonds in GaSe and InSe had the right sign and were 33% too small, but are too few for a test. No shift at a vacancy or a hydride was checked.", "series": "XPS shifts: oxygen vacancies in amorphous In–Ga–Zn oxide (In:Ga:Zn = 1:1:4)", "cell": {"name": "cell 3, site 113", "atoms_with_no_defect": "In12 Ga12 Zn48 O84", "side_Å": 12.46, "film's_density_g/cm³": 5.7}, "charge": "0", "metals_about_the_vacant_site_in_the_perfect_film": "GaZn3", "atoms_within_4_Å_of_the_defect_or_described_below,_by_their_numbers_in_this_cell,_xyz_in_Å": "the vacant site: 0.00 0.00 0.00; Zn 41: 1.14 -0.03 -1.01; Ga 13: -1.28 0.28 -0.83; Zn 65: 1.17 0.29 1.80; O 121: 1.29 -1.55 1.37; Zn 40: -0.52 -2.05 1.49; O 134: 2.52 0.64 0.32; O 78: -2.24 1.56 0.39; O 84: -0.59 1.27 2.41; Zn 64: -0.66 2.67 0.73; O 72: 1.45 2.00 -1.69; O 87: -0.91 -2.87 -0.35; O 152: -2.15 -1.06 1.87; O 82: 1.78 -1.55 -2.02; O 124: -2.85 -0.74 -1.08; O 108: -1.60 1.70 -2.16; Zn 54: 0.81 -3.03 -1.20; Ga 22: -2.41 0.74 2.26; Zn 43: 2.29 2.58 0.03; O 81: 1.09 3.14 1.43; Zn 51: -3.33 -1.80 0.59; Zn 57: -2.32 -2.53 -1.77", "about_this_form": ["The film doesn't go back once this defect is undone, so its changes include a lasting rearrangement."], "atoms": [{"line": "O 1s of atom 84", "is": "the most changed O within 4 Å", "neighbours_(and_how_many_O_each_metal_has)": "Ga at 1.90 Å (5 O), In at 2.10 Å (6 O), Zn at 2.11 Å (4 O), Zn at 2.20 Å (4 O)", "from_the_defect_Å": 2.79, "in_the_perfect_film": "Ga at 1.83 Å (5 O), Zn at 1.95 Å (4 O), In at 2.06 Å (6 O)", "moved_from_there_Å": 0.73, "initial-state_shift_in_r²SCAN_eV": 0.06, "of_which_the_change_from_the_perfect_film_eV": 0.44, "shift_with_the_hole_eV": {"r²SCAN": -0.14, "LAK": -0.15, "HSE06": -0.14}}, {"line": "Ga 2p of atom 13", "is": "a metal with a share of the trapped electrons", "neighbours": "O at 1.89, 1.97 and 2.01 Å; nearest metal Zn at 2.45 Å", "from_the_defect_Å": 1.55, "in_the_perfect_film": "O at 1.78, 1.82, 1.89 and 1.92 Å; nearest metal In at 2.88 Å", "moved_from_there_Å": 0.39, "s_electrons_gained_in_r²SCAN": 0.14, "initial-state_shift_in_r²SCAN_eV": 0.27, "of_which_the_change_from_the_perfect_film_eV": -0.01, "shift_with_the_hole_eV": {"r²SCAN": -0.23, "LAK": -0.24, "HSE06": -0.28}}], "other_atoms_within_4_Å": {"columns": "the atom (and its neighbours), its distance from the defect in Å, its initial-state shift in r²SCAN, and the change in that from the perfect film, in eV", "rows": ["Zn 41 (3 O, was 4 O) 1.52 0.61 0.66", "Zn 65 (4 O) 2.17 0.14 0.22", "O 121 (InZn2, was InZn3) 2.44 -0.46 -0.04", "Zn 40 (4 O, was 5 O) 2.58 0.04 0.03", "O 134 (GaZn3) 2.62 -0.09 0.34", "O 78 (InGa2Zn) 2.76 0.38 0.11", "Zn 64 (4 O) 2.84 0.69 0.27", "O 72 (InZn3) 2.99 -0.01 0.22", "O 87 (Zn4) 3.03 -0.06 -0.08", "O 152 (GaZn3) 3.04 -0.16 -0.04", "O 82 (Zn4) 3.11 -0.32 -0.16", "O 124 (GaZn3) 3.14 0.05 -0.15", "O 108 (In2GaZn) 3.18 0.18 -0.42", "Zn 54 (4 O) 3.36 -0.20 -0.07", "Ga 22 (5 O) 3.39 0.05 0.15", "Zn 43 (4 O) 3.45 0.03 0.21", "O 81 (InZn3) 3.62 -0.12 0.20", "Zn 51 (4 O) 3.83 -0.03 -0.06", "Zn 57 (4 O) 3.86 0.12 -0.03"]}, "initial-state_shifts_in_r²SCAN_of_the_cell's_83_O": {"mean_change_from_the_perfect_film_of_the_11_within_4_Å_eV": 0.04, "greatest_eV": {"here": 0.84, "at_the_same_sites_in_the_perfect_film": 0.78}, "number_over_+0.8_eV": {"here": 1, "at_the_same_sites_in_the_perfect_film": 0}}, "mean_seconds_for_one_hole_on_16_vCPUs,_with_the_last_two_starting_from_r²SCAN's_orbitals": {"the start in PBEsol": 238, "r²SCAN": 397, "LAK": 376, "HSE06": 2314}, "run_times": ["r²SCAN ground state, with core levels and field gradients, in VASP, 2 runs (155 to 156 atoms): 420 to 456 s each on 16 vCPUs (AMD EPYC).", "single points with a core hole in r²SCAN, then LAK, then HSE06, in VASP, 2 runs (155 atoms): 3,116 to 3,538 s each on 16 vCPUs (AMD EPYC).", "LAK ground state, with core levels and field gradients, in VASP (155 atoms): 532 s on 16 vCPUs (AMD EPYC).", "HSE06 ground state, with core levels and field gradients, in VASP (155 atoms): 2,505 s on 16 vCPUs (Intel Xeon)."]}